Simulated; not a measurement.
{"formula": "K2CuBr3", "space_group": "Pnma", "property": "lattice thermal conductivity", "of": {"temperature_K": 600}, "method": {"name": "the phonons' Boltzmann equation with three-phonon, four-phonon and isotope scattering, and wave-like tunnelling between branches, on forces from r²SCAN+rVV10", "program": "The DFT code, phono3py 4.13 and FourPhonon 1.3, with our own scripts for the force constants", "known_error": "In our tests near 300 K, some in PBEsol, crystals that were too anharmonic for this method or had imaginary modes came out at 0.3 to 4 times the measured value."}, "notes": ["The crystal is taken as perfectly ordered, and any mixing of its elements on one kind of site, as in a solid solution, would usually lower the conductivity, and greatly if their masses differ widely.", "An element's sites are numbered in the order in which the structure lists them.", "Wavevectors q are in the reciprocal axes of the conventional cell.", "The remaining notes are on the crystal's structure and ground state.", "r²SCAN binds monovalent Cu in halides too weakly against divalent Cu and the metal, by 0.3 to 0.5 eV for each Cu atom in our tests against measurement. So it makes the real CuCl, CuBr and CuI unstable, and halides with less Cu too stable.", "r²SCAN+rVV10 puts Cu's and Ag's filled d levels too high, so such a compound's gap is typically 1 to 2 eV too narrow, and can close."], "caution": "Some of these results are doubtful; see the notes after them.", "values": {"conductivity_W_per_m_K": null}, "structure": {"cell": {"a": 12.457, "b": 4.255, "c": 13.088}, "sites": [["K", "4c", 0.0142, 0.25, 0.1773], ["K", "4c", 0.1772, 0.25, 0.5163], ["Cu", "4c", 0.2554, 0.25, 0.8036], ["Br", "4c", 0.131, 0.25, 0.948], ["Br", "4c", 0.2774, 0.25, 0.2093], ["Br", "4c", 0.4421, 0.25, 0.8624]], "relaxed_in": "r²SCAN+rVV10", "starting_structure": "a calculated one from the Materials Project"}, "ground_state": {"method": "r²SCAN+rVV10", "program": "dft", "energy_above_hull_meV_per_atom": 3, "magnetic_order": "none"}, "notes_on_the_results": {"notes": ["The conductivity isn't settled, since in displacements as large as thermal motion's at 600 K the cubic forces are 49.4% of the harmonic ones, and we trust force constants of the lattice at rest only up to 30%. The fitted force constants give no imaginary phonon.", "Its phonons' widths are on average 17.5% of their frequencies, counting none as over 100%, where we trust this perturbation theory only up to 8%. Without four-phonon scattering, whose calculated rates are unsure once they are so high, the mean width would be 9.0%. The solution itself came to 0.40 W/(m K), as a mean over directions. That and the figures below may be far off, and count as no values. In our tests, crystals that were too anharmonic mostly came out at 0.4 to 0.9 times their measured conductivities, but CuI at 4 times. The force constants were fitted to the forces in 58 randomly displaced supercells, with Born charges found by perturbation theory with r²SCAN.", "By direction, the solution came to 0.39 W/(m K) along a, 0.45 along b and 0.36 along c.", "The heat capacity is 1.42 MJ/(m³ K). In displacements as large as classical thermal motion's, the cubic forces are 49% of the harmonic ones. The strongest bonds set that figure, which says little of a loosely held atom. Over all the modes, most of which carry little heat, the phonons' widths are on average 17.5% of their frequencies, and would be 9.0% without four-phonon scattering. Four-phonon collisions make 21% of the scattering of those that carry the heat.", "Half of the heat is carried by phonons below 25 cm⁻¹, and nine tenths below 59, in a spectrum that reaches 180. Half is carried by free paths of over 6.3 nm, in modes that hold 0.66% of the heat capacity. Half is carried by phonons that are faster than 1.6 km/s, and half by those that live longer than 3.7 ps. These medians follow whichever modes still carry the heat, so more scattering can raise them.", "By frequency, 34% of the heat is carried below 20 cm⁻¹, and from there, in steps of 10 cm⁻¹, the shares are 27, 16, 9, 4, 2, 2 and 1%, with 4% above 90. By branch, counted from the lowest at each wavevector, the first 6 carry 22, 22, 24, 6, 5 and 2%, and the other 66 together 19%.", "These are the 8 modes with the largest shares of the heat on this mesh of 325 wavevectors, each with its number of equivalent wavevectors, its frequency, speed and lifetime, and their joint share: branch 3 at q = (0, 0, 1/5), ×2, 16 cm⁻¹, 3.0 km/s, 17 ps, 4.3%; branch 3 at q = (1/5, 0, 0), ×2, 17 cm⁻¹, 3.0 km/s, 11 ps, 3.1%; branch 3 at q = (1/5, 0, 1/5), ×4, 23 cm⁻¹, 2.9 km/s, 6.7 ps, 2.9%; branch 3 at q = (0, 1/13, 0), ×2, 19 cm⁻¹, 3.0 km/s, 8.1 ps, 2.7%; branch 3 at q = (1/5, 1/13, 0), ×4, 24 cm⁻¹, 2.8 km/s, 5.5 ps, 2.4%; branch 3 at q = (1/5, 1/13, 1/5), ×8, 29 cm⁻¹, 2.6 km/s, 3.5 ps, 2.3%; branch 1 at q = (1/5, 1/13, 1/5), ×8, 15 cm⁻¹, 1.6 km/s, 9.1 ps, 2.2%; branch 1 at q = (0, 1/13, 1/5), ×4, 12 cm⁻¹, 1.5 km/s, 17 ps, 2.2%. The modes nearest Γ also stand for the longer waves that the mesh misses, so their shares, and those of the lowest frequencies, depend on the mesh. The four-phonon rates are sampled at random, so the lifetime and share of a mode that is scattered mostly that way can be far off.", "It would be 16% higher without four-phonon scattering, the same with one isotope of each element, and the same by relaxation times, which treat every collision as resisting the flow. Tunnelling between modes gives 46% of it, or 0.18 W/(m K), which is left out of the shares of the heat above. Our own correction for the longest sound waves, which phono3py's mesh samples poorly, gives 8% of the conductivity. In grains of 100 nm, whose walls scatter every phonon, it is 0.38 W/(m K), or 95% as much. That includes 0.18 W/(m K) of tunnelling, which was calculated again with the walls' scattering added to the modes' widths. Of the heat in those grains, tunnelling aside, half is carried below 28 cm⁻¹ and nine tenths below 63, and the lowest three branches carry 64%. With tunnelling, the conductivity within such a grain is 0.37 W/(m K) along a, 0.43 along b and 0.33 along c. Tunnelling isn't calculated again for the mean values without four-phonon scattering and with one isotope of each element, but is held at 0.18 W/(m K).", "By the fitted force constants, the lowest optical mode at Γ is 31 cm⁻¹, moving the atoms mostly along b, with 67% of its kinetic energy on Br (27% on Br1 and 24% on Br3), 18% on K (14% on K1) and 14% on Cu; and the lowest mode of the waves that double the cell, at q = (0, 0, 1/2), is 21 cm⁻¹, moving the atoms mostly along b, with 64% of its kinetic energy on Br (23% on Br1 and 22% on Br3), 19% on K (11% on K1) and 17% on Cu. Under 40 cm⁻¹ the fit can be off by tens of cm⁻¹, and can hide a weak instability. A mode can be low because its atoms are heavy, so these shares needn't show which atom is held most loosely.", "At 600 K its phonons are strongly damped. Heat then also shifts their frequencies, which is left out, and can change the value by a third or more.", "A separate calculation of its harmonic spectrum, by frozen waves, found no imaginary mode at its own wavevectors."]}, "run_times": {"this_property": ["Drawing of randomly displaced supercells: 2 s on 4 vCPUs (AMD EPYC).", "r²SCAN+rVV10 single point, 62 runs: from 7 s (72 atoms, 1 k-point) to 41 s (120 atoms, 4 k-points) on 16 vCPUs (AMD EPYC), summing to 16 min.", "r²SCAN DFPT permittivity and Born charges with their ground state (24 atoms, 24 k-points, further k-points of its own for the field's response): 48 s on 16 vCPUs (AMD EPYC).", "phono3py and FourPhonon, phonon Boltzmann transport with three-phonon scattering and randomly sampled four-phonon processes, after a fit of force constants to given forces (24 atoms, 325 three-phonon q-points): 4.7 min on 16 vCPUs (AMD EPYC).", "Together these used 5.8 vCPU-hours."]}}